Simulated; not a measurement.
{"formula": "Ca2HfZrN4", "space_group": "P2/m", "property": "lattice thermal conductivity", "of": {"temperature_K": 300}, "method": {"name": "the phonons' Boltzmann equation with three-phonon, four-phonon and isotope scattering, and wave-like tunnelling between branches, on forces from r²SCAN", "program": "The DFT code, phono3py 4.13 and FourPhonon 1.3, with our own scripts for the force constants", "known_error": "In our test of r²SCAN near 300 K on 44 crystals that are bonded in three dimensions, it lay typically 13% above single crystals' measured values and 50% above polycrystals', and one in ten was off by a factor of 2."}, "notes": ["Hf and Zr are ordered here on sites with like surroundings, over which a real sample may mix them at random. The conductivity is the ordered model's. Scattering by disorder is left out, so the disordered alloy's may be several times lower, above all where it mixes unlike masses.", "The conductivity is a mean over directions, for the perfect lattice as it is at 0 K, whether or not that survives to this temperature.", "The force constants were fitted to the forces in 178 randomly displaced supercells, with Born charges found by perturbation theory with r²SCAN.", "The strongest bonds set the cubic forces' share, which says little of a loosely held atom.", "The carriers' medians are weighted by the heat that each mode carries, and that of the free path needn't be the product of the other two. These medians follow whichever modes still carry the heat, so more scattering can raise them.", "Branches are counted from the lowest at each wavevector.", "The phonons' mesh has 1,377 wavevectors, and a listed mode's share of the heat is that of all its equivalent wavevectors together. The modes nearest Γ also stand for the longer waves that the mesh misses, so their shares, and those of the lowest frequencies, depend on the mesh.", "Tunnelling between branches is in the conductivity, and is left out of the shares of the heat and of the medians.", "Wavevectors q are in the reciprocal axes of the conventional cell.", "The values leave out spin–orbit coupling."], "values": {"conductivity_W_per_m_K": 9.3, "conductivity_by_axis_W_per_m_K": {"a": 10, "b": 11, "c": 7.0}, "principal_conductivities_W_per_m_K": [6.3, 10, 11], "isotopically_pure_conductivity_W_per_m_K": 9.4, "conductivity_in_100_nm_grains_W_per_m_K": 6.4, "conductivity_by_axis_within_one_100_nm_grain_W_per_m_K": {"a": 7.0, "b": 8.7, "c": 4.0}, "frequency_below_which_heat_is_carried_in_100_nm_grains_cm-1": {"50%": 153, "90%": 344}, "percent_of_heat_by_the_lowest_three_branches_in_100_nm_grains": 43, "lattice_thermal_diffusivity_mm2_per_s": 3.7, "isochoric_heat_capacity_MJ_per_m3_K": 2.5, "heat_carriers": {"median_free_path_nm": 15, "median_speed_km_per_s": 3.7, "median_lifetime_ps": 5.1, "percent_of_heat_capacity_that_carries_half_the_heat": 1.8}, "frequency_below_which_heat_is_carried_cm-1": {"50%": 98, "90%": 304}, "percent_of_heat_by_frequency_cm-1": {"0 to 50": 22, "50 to 100": 29, "100 to 150": 13, "150 to 200": 9, "200 to 250": 11, "250 to 300": 6, "300 to 350": 4, "350 to 400": 3, "over 400": 4}, "percent_of_heat_by_branch": {"1": 11, "2": 25, "3": 23, "4": 5, "5": 4, "6": 4, "7 to 24": 27}, "modes_that_carry_the_most_heat": [{"branch": 3, "at": "q = (1/9, 0, 0)", "equivalent_wavevectors": 2, "frequency_cm-1": 52, "speed_km_per_s": 7.4, "lifetime_ps": 59, "percent_of_heat": 4.0}, {"branch": 3, "at": "q = (0, 0, 1/9)", "equivalent_wavevectors": 2, "frequency_cm-1": 49, "speed_km_per_s": 7.1, "lifetime_ps": 60, "percent_of_heat": 3.6}, {"branch": 2, "at": "q = (1/9, 0, −1/9)", "equivalent_wavevectors": 2, "frequency_cm-1": 37, "speed_km_per_s": 4.5, "lifetime_ps": 110, "percent_of_heat": 2.8}, {"branch": 2, "at": "q = (0, 1/17, 1/9)", "equivalent_wavevectors": 4, "frequency_cm-1": 42, "speed_km_per_s": 4.4, "lifetime_ps": 62, "percent_of_heat": 2.4}, {"branch": 3, "at": "q = (0, 1/17, 0)", "equivalent_wavevectors": 2, "frequency_cm-1": 46, "speed_km_per_s": 7.4, "lifetime_ps": 39, "percent_of_heat": 2.3}, {"branch": 1, "at": "q = (1/9, 0, −1/9)", "equivalent_wavevectors": 2, "frequency_cm-1": 34, "speed_km_per_s": 4.0, "lifetime_ps": 81, "percent_of_heat": 1.6}, {"branch": 2, "at": "q = (0, 1/17, 0)", "equivalent_wavevectors": 2, "frequency_cm-1": 28, "speed_km_per_s": 4.4, "lifetime_ps": 70, "percent_of_heat": 1.5}, {"branch": 3, "at": "q = (1/9, 1/17, 0)", "equivalent_wavevectors": 4, "frequency_cm-1": 68, "speed_km_per_s": 6.8, "lifetime_ps": 14, "percent_of_heat": 1.3}], "heat_capacity_weighted_anharmonic_linewidth_percent_of_frequency": 2.3, "cubic_forces_at_classical_thermal_displacements_percent_of_harmonic": 11, "four_phonon_percent_of_heat_carrying_phonons_scattering": 9, "tunnelling_percent_of_conductivity": 4}, "structure": {"cell": {"a": 5.706, "b": 3.294, "c": 5.904, "beta": 108.8}, "sites": [["Ca", "1a", 0, 0, 0], ["Ca", "1e", 0.5, 0.5, 0], ["Hf", "1f", 0, 0.5, 0.5], ["Zr", "1g", 0.5, 0, 0.5], ["N", "2m", 0.236, 0, 0.7137], ["N", "2n", 0.26, 0.5, 0.2859]], "relaxed_in": "r²SCAN", "starting_structure": "a calculated one from the Alexandria database"}, "ground_state": {"method": "r²SCAN", "program": "dft", "energy_above_hull_meV_per_atom": 1, "magnetic_order": "none"}, "notes_on_the_results": {"notes": ["The direction of the lowest principal value lies 5° from the normal to a and b.", "The conductivity would be 11% higher without four-phonon scattering, and 1% lower in the relaxation-time approximation.", "Our own correction for the longest sound waves, which phono3py's mesh samples poorly, gives 12% of the conductivity.", "The grains' walls are taken to scatter every phonon. The conductivity in grains includes 0.33 W/(m K) of tunnelling, which was calculated again with the walls' scattering added to the modes' widths. The values by axis within one grain include tunnelling.", "Tunnelling isn't calculated again for the mean values without four-phonon scattering and with one isotope of each element, but is held at 0.33 W/(m K).", "By the fitted force constants, the lowest optical mode at Γ is 96 cm⁻¹, moving the atoms mostly along b, with 48% of its kinetic energy on Hf and 36% on Zr; and the lowest mode of the waves that double the cell, at q = (0, 0, 1/2), is 68 cm⁻¹, moving the atoms mostly along b, with 81% of its kinetic energy on Hf and 18% on Zr. A mode can be low because its atoms are heavy, so these shares needn't show which atom is held most loosely.", "A separate calculation of its harmonic spectrum, by frozen waves, found no imaginary mode at its own wavevectors.", "The remaining notes are on the crystal's structure and ground state.", "At its size, the gap in r²SCAN is typically 20 to 40% too narrow, by our tests, and can be under half the real one."]}, "run_times": {"this_property": ["Drawing of randomly displaced supercells: 2 s on 4 vCPUs (AMD EPYC).", "r²SCAN single point, 158 runs: from 11 s (24 atoms, 15 k-points) to 42 s (32 atoms, 18 k-points) on 4 vCPUs (AMD EPYC), summing to 60 min.", "r²SCAN single point, 24 runs: from 9 s (40 atoms, 15 k-points) to 19 s (40 atoms, 36 k-points) on 16 vCPUs (AMD EPYC), summing to 4.5 min.", "r²SCAN DFPT permittivity and Born charges with their ground state (8 atoms, 240 k-points, 728-point k-mesh for the density and further k-points of its own for the field's response): 57 s on 16 vCPUs (AMD EPYC).", "phono3py and FourPhonon, phonon Boltzmann transport with three-phonon scattering and randomly sampled four-phonon processes, after a fit of force constants to given forces (8 atoms, 1,377 three-phonon q-points): 7.9 min on 16 vCPUs (AMD EPYC).", "Together these used 7.6 vCPU-hours."]}}